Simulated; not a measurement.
{"material": "amorphous Sb₃₁As₂₆Se₃₂Te₁₁", "nominal_atomic_percent": {"As": 26.0, "Sb": 31.0, "Se": 32.0, "Te": 11.0}, "how_its_cells_were_made": "A learned potential (a NEP) cooled 6 melts of about 100 atoms (starting temperature 1200 K) at 0.7 K/ps, under 0.3 GPa, and another, PET-MAD, annealed them. VASP, in r²SCAN+rVV10 without spin, then relaxed each glass's atoms and volume at 0 K. The melts were cooled under a load, which was chosen to bring six trial glasses near their measured densities. So fast a quench leaves more disorder than a real glass has, and the composition may really crystallise or unmix.", "cell": "Number 6 of 6. One cell's values scatter about the glass's.", "atoms_in_the_cell": {"As": 26, "Sb": 32, "Se": 32, "Te": 11}, "structure": {"method": "A learned potential's quench, last relaxed in r²SCAN+rVV10 by our DFT code.", "cubic_cell_side_angstrom": 14.608, "positions_angstrom": {"As": [[9.14, 1.56, 7.06], [7.56, 11.63, 10.31], [6.99, 8.87, 4.31], [4.73, 8.94, 14.14], [9.58, 13.72, 8.55], [0.52, 5.93, 4.19], [14.3, 7.35, 2.37], [2.85, 9.94, 12.85], [10.65, 1.32, 10.4], [11.89, 13.88, 7.8], [5.07, 6.9, 11.73], [1.69, 10.97, 7.11], [9.41, 9.7, 13.61], [8.56, 7.98, 12.03], [0.55, 3.86, 8.33], [7.54, 3.46, 7.33], [7.37, 10.92, 7.24], [10.02, 11.91, 10.28], [1.27, 0.49, 2.59], [3.18, 5.73, 12.83], [13.05, 12.31, 13.59], [14.07, 1.62, 8.3], [13.1, 0.93, 10.52], [3.26, 7.09, 0.41], [1.32, 7.99, 5.38], [5.48, 10.17, 5.8]], "Sb": [[13.56, 2.98, 0.39], [7.18, 9.17, 9.3], [11.81, 8.46, 13.7], [4.14, 13.65, 6.68], [7.61, 3.38, 3.2], [5.85, 5.81, 9.38], [8.04, 13.71, 6.28], [3.85, 9.0, 10.48], [12.78, 8.85, 3.95], [6.26, 13.4, 13.53], [5.01, 2.48, 6.98], [13.69, 11.85, 1.58], [9.12, 2.26, 14.2], [12.5, 11.32, 7.44], [2.68, 12.57, 13.85], [5.45, 6.52, 4.94], [7.55, 5.92, 13.62], [1.8, 3.0, 10.51], [10.05, 13.96, 12.17], [3.64, 3.22, 3.41], [1.01, 8.42, 14.21], [7.58, 10.75, 2.29], [2.6, 2.13, 13.76], [1.98, 6.73, 7.72], [12.85, 5.46, 5.61], [12.05, 6.13, 1.49], [9.13, 9.47, 5.85], [8.35, 14.42, 2.25], [0.98, 13.29, 5.88], [13.5, 5.42, 9.71], [10.65, 3.8, 11.48], [12.03, 0.14, 5.22]], "Se": [[3.64, 11.71, 8.31], [12.55, 3.84, 2.65], [1.47, 8.23, 9.87], [1.59, 0.76, 9.2], [13.11, 5.24, 13.86], [8.1, 4.81, 5.46], [8.73, 12.61, 0.42], [5.22, 12.3, 4.67], [1.66, 1.83, 4.53], [10.42, 1.2, 1.64], [6.66, 11.0, 12.45], [7.61, 0.13, 11.73], [0.39, 13.46, 12.85], [13.94, 2.82, 11.74], [4.52, 7.55, 7.77], [6.83, 1.66, 0.61], [13.43, 10.19, 12.53], [4.45, 3.66, 9.39], [3.53, 4.57, 5.68], [5.74, 1.73, 4.23], [11.73, 10.16, 1.88], [8.51, 8.69, 1.0], [13.62, 11.72, 5.1], [11.03, 6.86, 4.37], [1.95, 12.95, 3.48], [1.19, 10.36, 1.4], [4.55, 3.87, 13.56], [3.97, 13.91, 12.05], [9.31, 4.71, 0.6], [0.11, 11.81, 8.76], [1.41, 3.72, 0.85], [10.53, 2.25, 5.26]], "Te": [[5.83, 5.4, 2.32], [3.63, 0.58, 1.34], [9.05, 7.55, 7.91], [10.94, 7.47, 11.16], [11.21, 4.16, 8.73], [3.41, 8.26, 3.84], [4.85, 10.79, 1.44], [7.81, 4.01, 11.54], [6.06, 0.03, 8.48], [13.38, 7.4, 7.62], [10.1, 12.89, 4.31]]}}, "density": {"method": "The volume that VASP's r²SCAN+rVV10 gave after the learned potential's quench.", "known_error": "It was about 4% under the measured density in 32 chalcogenide glasses and films.", "g_per_cm3": 5.21}, "thermal_conductivity": {"method": "Calculated by the harmonic theory of Allen and Feldman, in r²SCAN+rVV10 without spin, by our plane-wave PAW DFT code. That relaxed the cell's atoms again at its volume, to 0.003 eV/Å, and found its force constants by perturbation theory, at 300 eV and Γ. They were interpolated to 4×4×4 wavevectors, with the long-ranged forces of the Born charges. A mode's diffusivity sums its couplings to the others by the heat flux, and we gave that sum's delta function a Gaussian's standard deviation of 0.34 meV, which is four spacings of the lower half of the modes. The modes have Bose–Einstein statistics, and the structure is frozen at every temperature. Anharmonicity, the long free paths of sound waves, any electrons' heat and a film's interfaces are left out.", "known_error": "It usually reads low, and it failed its check on changes. For about 35 chalcogenide glasses and films at room temperature, it gave a median of about 0.75 of the measured value, and 0.6 to 1.15 for eight in ten. Most bulk selenides read about 0.7, as did Ge₂Sb₂Te₅, the best-measured film, while one laboratory's films and two Te-rich glasses mostly read high. It followed the changes among bulk Ge–Ga–Se glasses, but among like tellurides it did worse than assuming none. Other temperatures are unchecked, and many such glasses soften or crystallise below 600 K.", "at_300_k_w_per_m_k": 0.142, "along_x_y_and_z_at_300_k_w_per_m_k": [0.139, 0.145, 0.142], "by_temperature_w_per_m_k": {"100 K": 0.13, "150 K": 0.137, "200 K": 0.14, "250 K": 0.141, "300 K": 0.142, "400 K": 0.143, "500 K": 0.143, "600 K": 0.143}}, "dielectric_response": {"method": "Perturbation theory in r²SCAN+rVV10 by our DFT code, on one shifted k-point, with the ions' part from the harmonic modes at Γ. One soft mode can dominate that part in a cell.", "known_error": "These weren't checked against measurements, and defect levels in a quenched cell's gap can inflate them. In 99 chalcogenide cells the electronic constant was a median 6% above that of a method in VASP, and the static one 9%. In this cell, the program warned that the k-points may be too few for this response.", "electronic_dielectric_constant": 13.3, "static_dielectric_constant": 23.7, "mean_born_charges_e": {"As": 0.04, "Sb": 2.53, "Se": -2.02, "Te": -1.59}}, "run_times": ["r²SCAN+rVV10 relaxation, perturbation theory with a field and Allen–Feldman sums in our DFT code (101 atoms): 1,251 s on 16 vCPUs (AMD EPYC)."]}